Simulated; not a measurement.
{"formula": "Sr2ZnAsN", "space_group": "P2_1/m", "property": "large polarons", "method": {"name": "r²SCAN, by Fröhlich's model and Feynman's solution of it, from the band masses, the Born charges and the vibrations at Γ", "program": "dft", "known_error": "In our tests on six simple semiconductors and halides, the electrons' coupling lay within 20% of the value that follows from measurements in five (listed by Devreese, arXiv:cond-mat/0004497) and was half of it in CuCl (whose measured phonon we took from memory), and holes, edges of d or f bands and compounds of Pb, Bi or Po weren't tested."}, "notes": ["Spin–orbit coupling is left out. Where an edge is made of the levels of As, other than s levels, it can change that carrier's mass severalfold, and the other values change with the mass.", "Masses are in electron masses, at the polar phonons' energy from each band edge, and α is the Fröhlich coupling. The model leaves out short-range forces, which can trap a carrier whatever its α.", "Here k is in the reciprocal vectors of the cell that is given."], "caution": "Some of these results are doubtful; see the notes after them.", "values": {"electron_frohlich_coupling": 1.34, "electron_polaron_binding_meV": 47, "electron_polaron_mass_m_e": 1.0, "hole_frohlich_coupling": 1.01, "hole_polaron_binding_meV": 35, "hole_polaron_mass_m_e": 0.35, "mean_longitudinal_polar_phonon_meV": 34}, "structure": {"cell": {"a": 6.885, "b": 4.024, "c": 8.589, "beta": 108.11}, "sites": [["Sr", "2e", 0.1851, 0.25, 0.3767], ["Sr", "2e", 0.2015, 0.25, 0.9665], ["Zn", "2e", 0.5355, 0.25, 0.751], ["As", "2e", 0.6789, 0.25, 0.3008], ["N", "2e", 0.8265, 0.25, 0.8278]], "relaxed_in": "r²SCAN", "starting_structure": "a calculated one from the Alexandria database"}, "ground_state": {"method": "r²SCAN", "program": "dft", "energy_above_hull_meV_per_atom": 0, "magnetic_order": "none"}, "notes_on_the_results": {"notes": ["ε∞ is 7.56 and ε₀ is 16.7, and 1/ε∞ − 1/ε₀, as a mean over directions, is 0.0731. The longitudinal polar modes that screen most lie between 18 and 75 meV. One mean stands for them only roughly.", "Electrons, at a point near k = (0.33, 0.5, −0.25): the conductivity mass is 0.81, and α uses ⟨√m⟩² = 0.78, over 2 bands. Summed over the polar modes, α is 1.34, and with a mean phonon of 34 meV the length √(ħ/2mω) is 11.9 Å. The polaron is bound by 46.6 meV, and its mass is 1.0. By direction and band, the masses run from about 0.38 to 1.7 or more, so one mass stands for them only roughly.", "Holes, at Γ: the conductivity mass is 0.26, and α uses ⟨√m⟩² = 0.42. Summed over the polar modes, α is 1.01, and with a mean phonon of 34 meV the length √(ħ/2mω) is 16.3 Å. The polaron is bound by 34.7 meV, and its mass is 0.35. With the band's anisotropy, the coupling is taken to add to the polaron's mass as α = 1.53 would in a round band. By direction and band, the masses run from about 0.096 to 2.2 or more, so one mass stands for them only roughly.", "With so narrow a calculated gap, ε∞ and a light band's mass can be far off, and the polarons' values with them.", "The remaining notes are on the crystal's structure and ground state.", "At its size, the gap in r²SCAN is typically 20 to 40% too narrow, by our tests, and can be under half the real one."]}, "run_times": {"this_property": ["r²SCAN DFPT Γ-point phonons, permittivity and Born charges with their ground state (10 atoms, 96 k-points, 624-point k-mesh for the density and further k-points of its own for the field's response): 10 s on one H100 GPU.", "r²SCAN single point with band energies, 2 runs (10 atoms, 48 k-points): 8 s (bands at 105 k-points) and 14 s (bands at 197 k-points) on 16 vCPUs (Intel Xeon).", "r²SCAN single point with band energies (10 atoms, 48 k-points, bands at 1 k-point): 12 s on 4 vCPUs (Intel Xeon).", "Together these used 6.7 vCPU-minutes and 10 s of an H100."]}}